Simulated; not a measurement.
{"formula": "Ta2MnRu5B2", "space_group": "P4/mbm", "property": "a calculation that gave no result", "of": {"calculation": "magnetocrystalline anisotropy", "settings": {"functional": "r2SCAN", "self-consistent": false}}, "method": {"name": "magnetocrystalline anisotropy, for the crystal as relaxed in r²SCAN", "program": "dft"}, "notes": ["The remaining notes are on the crystal's structure and ground state.", "A non-collinear magnetic order, of which none was calculated, may be lower.", "r²SCAN can give a metal moments that are too large, or that the real one lacks, and can choose the wrong order."], "caution": "The crystal's structure or ground state is in some doubt; see the notes after the results.", "structure": {"cell": {"a": 9.221, "c": 2.991}, "sites": [["Ta", "4g", 0.177, 0.677, 0], ["Mn", "2a", 0, 0, 0], ["Ru", "2c", 0, 0.5, 0.5], ["Ru", "8j", 0.072, 0.2146, 0.5], ["B", "4g", 0.3756, 0.8756, 0]], "relaxed_in": "r²SCAN", "starting_structure": "a calculated one from the Alexandria database"}, "ground_state": {"method": "r²SCAN", "program": "dft", "energy_above_hull_meV_per_atom": 0, "magnetic_order": "ferromagnetic", "kind_of_order_is_decided_in_this_method": false}, "notes_on_the_results": {"notes": ["The anisotropy is not settled, since spin–orbit coupling cants the spins or mixes the levels too strongly for second variation to hold. Second variation gives K = 6.72 MJ/m³, which isn't given as a value. Spin–orbit coupling is added to the collinear state by second variation. In r²SCAN the spin moments within atomic spheres are Ta −0.04, Mn 3.27, Ru1 −0.06, Ru2 −0.04 μB. The net spin moment gives μ₀M = 0.26 T. The finest k-mesh has 1,296 points, with 143 empty bands and a smearing of 0.1 eV.", "The remaining notes are on the crystal's structure and ground state.", "The magnetic order is undecided, since the lowest states are too close to rank with confidence."]}, "run_times": {"this_calculation": ["r²SCAN single point with force-theorem magnetic anisotropy, 2 runs (20 atoms, 162 k-points, spin-polarised): 89 s and 2.0 min (1,296-point k-mesh for the non-self-consistent bands) on 16 vCPUs.", "pymatgen, Ewald sums of magnetic dipoles: 2 s on 4 vCPUs (AMD EPYC).", "Together these used 56 vCPU-minutes."]}}